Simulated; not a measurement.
{"formula": "Nd5As2O10Cl", "space_group": "C2/m", "property": "lattice thermal conductivity", "of": {"temperature_K": 300}, "method": {"name": "harmonic phonons by finite displacements in r²SCAN", "program": "Our DFT code for the forces and phonopy 4.13 for the interpolation, with our own scripts for the force constants and sums", "known_error": "In our tests of r²SCAN, 11 of 136 crystals with a measured structure had an imaginary mode, and in 7 crystals whose lowest mode was at 20i to 73i cm⁻¹, VASP's lay within 9 cm⁻¹ of it."}, "notes": ["Wavevectors q are in the reciprocal axes of the conventional cell.", "Our tests of these vibrations against measurement had no crystal with a partly filled 4f shell in the core.", "The remaining notes are on the crystal's structure and ground state.", "Nd is calculated as trivalent, with its 4f electrons held in the core, so their moment and levels are left out. Its PAW file is pslibrary's, regenerated with an added f projector that was set by agreement with VASP.", "The gap in r²SCAN is usually too narrow, but the 4f levels that are left out, above all Pr's and Tb's, can really lie inside a wide gap, and make the real one narrower still."], "values": {"conductivity_W_per_m_K": null}, "structure": {"cell": {"a": 12.483, "b": 5.695, "c": 9.069, "beta": 116.65}, "sites": [["Nd", "2a", 0, 0, 0], ["Nd", "4i", 0.2525, 0, 0.8703], ["Nd", "4i", 0.5015, 0, 0.2936], ["As", "4i", 0.2159, 0, 0.3911], ["O", "4i", 0.3587, 0, 0.3962], ["O", "8j", 0.1199, 0.2536, 0.9153], ["O", "8j", 0.1424, 0.2333, 0.2474], ["Cl", "2c", 0, 0, 0.5]], "relaxed_in": "r²SCAN", "starting_structure": "a calculated one from the Materials Project"}, "ground_state": {"method": "r²SCAN", "program": "our DFT code", "energy_above_hull_meV_per_atom": 0, "magnetic_order_without_4f_moments": "none"}, "notes_on_the_results": {"notes": ["No conductivity was calculated, since the Boltzmann equation needs every phonon to be real.", "There are imaginary modes at 2 of the 6 wavevectors that were calculated. The lowest calculated mode is 35i cm⁻¹ at q = (1/2, 1/2, 0). It has 81% of its kinetic energy on Cl and 11% on Nd. Cl moves furthest. So the crystal would distort at 0 K, unless zero-point motion prevents it. Heat can make such a structure stable, which harmonic phonons can't show."]}, "run_times": {"this_property": ["Our DFT code, r²SCAN single point, 37 runs (18 atoms, 48 k-points): 24 to 52 s each on 4 vCPUs (AMD EPYC), summing to 24 min.", "Our DFT code, r²SCAN single point, 108 runs (36 atoms, 24 k-points): 19 to 33 s each on 16 vCPUs, summing to 46 min.", "Our DFT code, r²SCAN DFPT permittivity and Born charges with their ground state (18 atoms, 36 k-points, 96-point k-mesh for the field's response in a reduced basis): 3.5 min on 16 vCPUs (AMD EPYC).", "phonopy, phonon spectrum and thermal properties from given force constants (18 atoms): 9 s on 4 vCPUs (AMD EPYC).", "phonopy, phonon density of states from given force constants (18 atoms): 5 s on 4 vCPUs (AMD EPYC).", "Together these used 15 vCPU-hours."]}}